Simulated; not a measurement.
{"formula": "Fe3Pd12Pt", "space_group": "P4/mmm", "property": "magnetocrystalline anisotropy and orbital moments", "method": {"name": "r²SCAN with spin–orbit coupling, in the projected form, by second variation, summed by tetrahedra", "program": "dft", "known_error": "On 20 ferromagnetic metals in our tests, given their measured structures and orders, it had the measured easy direction for 16 and the anisotropy constant within a factor of two for 10, but another order can reverse its sign. r²SCAN has no unique form for spins that can tilt. On 60 random magnets with small cells, in the DFT code but with smearing, older PAW data and coarser k-meshes, the spin–orbit part in its multicollinear form, which we trust less, differed from the projected form's by a median of 21%, and had the other sign for 6. In the projected form, second variation came within 10% of self-consistent runs for 56 of the 58 of those that had both."}, "notes": ["The anisotropy is for 0 K, and includes the dipolar energy. We haven't tested the orbital moments against measurements.", "An element's sites are numbered as they come in the structure.", "The remaining notes are on the crystal's structure and ground state.", "r²SCAN puts the magnetic metals Cr, Fe and Co too low in energy beside many of their compounds, so one that has been made can seem unstable, most of all where that element is among its competing phases.", "r²SCAN can give a metal moments that are too large, or that the real one lacks, and can choose the wrong order."], "caution": "Some of these results are doubtful; see the notes after them.", "structure": {"cell": {"a": 3.877, "c": 15.479}, "sites": [["Fe", "1a", 0, 0, 0], ["Fe", "2g", 0, 0, 0.2501], ["Pd", "1c", 0.5, 0.5, 0], ["Pd", "1d", 0.5, 0.5, 0.5], ["Pd", "2h", 0.5, 0.5, 0.2471], ["Pd", "4i", 0, 0.5, 0.1237], ["Pd", "4i", 0, 0.5, 0.3694], ["Pt", "1b", 0, 0, 0.5]], "relaxed_in": "r²SCAN", "starting_structure": "a calculated one from the Alexandria database"}, "values": {"anisotropy_constant_MJ_per_m3": 0.24, "anisotropy_energy_meV_per_magnetic_atom": 0.12, "easy_axis": "c", "direction_is_clear_of_the_k_point_error": false, "spin_magnetisation_T": 0.73, "orbital_moments_μB": {"spins along c": {"Fe1": 0.064, "Fe2": 0.05, "Pd1": 0.037, "Pd2": 0.005, "Pd3": 0.035, "Pd4": 0.035, "Pd5": 0.033, "Pt": 0.095}, "spins along [110]": {"Fe1": 0.06, "Fe2": 0.057, "Pd1": 0.036, "Pd2": 0.013, "Pd3": 0.035, "Pd4": 0.036, "Pd5": 0.027, "Pt": 0.111}}}, "ground_state": {"method": "r²SCAN", "program": "dft", "energy_above_hull_meV_per_atom": 24, "magnetic_order": "ferromagnetic"}, "notes_on_the_results": {"notes": ["Spin–orbit coupling is added to the collinear state by second variation. In r²SCAN the spin moments within atomic spheres are Fe1 3.57, Fe2 3.56, Pd1 0.36, Pd2 0.23, Pd3 0.38, Pd4 0.36, Pd5 0.35, Pt 0.19 μB. The magnetic atoms are taken to be those of Fe1 and Fe2.", "The easy axis comes out as c. Spins at right angles to it, along [110], cost 0.116 meV per magnetic atom more, so K = 0.240 MJ/m³, to within about 0.146 from the k-points and how they are summed. K is too near its error, so which direction is easier isn't settled.", "In meV per magnetic atom, the energy along [110] less that along c is made of −0.006 from spin–orbit coupling in second variation with smearing, +0.142 from removing the smearing and −0.019 from the dipolar fields between the atoms (without a sample's shape). Half the change in each element's spin–orbit energy is Fe −0.090, Pd −0.154, Pt +0.224. That splits what two elements cause together equally between them, and would add up to the first part if second order were exact. The shares leave out what removing the smearing adds, so they are at best a rough guide to which element causes the anisotropy.", "Orbital moments are means over a site's atoms, projected on orthogonalised (Löwdin) atomic orbitals, in second variation, and positive where parallel to the atom's spin.", "The anisotropy field 2|K|/M would be 0.83 T and the hardness 0.76, but no field, magnetic hardness or energy product is given as a value, since K's sign isn't settled.", "The elements' parts nearly cancel, so second variation may be far off a self-consistent result.", "The dipolar part is summed over the spin density of the run without spin–orbit coupling. It leaves out each atom's field on itself, taking an atom to be all the points that lie nearest to it. With touching spheres as the atoms, it would be −0.020 meV per magnetic atom, in place of −0.019.", "In its projected form, r²SCAN sees the spin density only along the direction that is being tested, so a tilt of the spins away from that direction has no exchange field.", "By the DFT code's own check, second variation's spin–orbit part may be off even in sign, through terms of higher order in the coupling or too coarse a k-mesh.", "The finest k-mesh has 5,400 points. The directions' energies are summed on it by tetrahedra, which have no smearing but converge more slowly with the k-mesh. The density, the spin and orbital moments and the elements' shares have a Gaussian smearing of 0.1 eV. The PAW data and the cutoff, of 627 eV, are the defaults of the DFT code."]}, "run_times": {"this_property": ["r²SCAN single point (16 atoms, 200 k-points, spin-polarised): 69 s on 8 vCPUs (Intel Xeon).", "NumPy and SciPy, dipolar sum over the spin density: 12 s on 8 vCPUs (Intel Xeon).", "r²SCAN single point with force-theorem magnetic anisotropy, continued from the converged state, 2 runs (16 atoms, 200 k-points, spin-polarised): 9.6 min (1,600-point k-mesh for the non-self-consistent bands) and 21 min (5,400-point k-mesh for the non-self-consistent bands) on 8 vCPUs (Intel Xeon).", "Together these used 4.3 vCPU-hours."]}}